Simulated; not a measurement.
{"formula": "UC10O2N2H10Cl4", "space_group": "P-1", "property": "spin–orbit splittings at the band edges", "method": {"name": "r²SCAN with spin–orbit coupling", "program": "dft", "known_error": "In our tests on 11 semiconductors with no atom heavier than tellurium, r²SCAN's split-off energies were typically 5% under the measured ones (in Carrier and Wei, arXiv:cond-mat/0403409), while its gaps are usually too narrow, and its spin splittings have had only one test against measurement (Sakano et al., arXiv:1205.3005)."}, "notes": ["The bands, and so the gap, were made self-consistent with spin–orbit coupling, with no atom moved.", "The crystal has an inversion, which with time reversal keeps every level twofold, so no band's spins are split.", "Coordinates of k are in the reciprocal axes of the conventional cell.", "The remaining notes are on the crystal's structure and ground state.", "In a crystal of molecules, the gap in r²SCAN+rVV10 was typically 35 to 45% narrower than by G₀W₀ in our tests.", "With spin–orbit coupling a gap in r²SCAN+rVV10 is usually too narrow, so it needn't be nearer the real one than the gap without."], "values": {"r²SCAN_gap_without_the_coupling_eV": 2.48, "r²SCAN_gap_with_the_coupling_eV": 2.34, "valence_top_at": "near k = (0.48, 0.42, 0.4)", "conduction_bottom_at": "zone-boundary point k = (0.5, −0.5, 0)", "valence_spin_splitting_meV": 0, "valence_spin_splitting_coefficient_α_eV_Å": 0, "conduction_spin_splitting_meV": 0, "conduction_spin_splitting_coefficient_α_eV_Å": 0}, "structure": {"cell": {"a": 5.438, "b": 8.581, "c": 8.739, "alpha": 71.08, "beta": 70.86, "gamma": 86.39}, "sites": [["N", "2i", 0.3823, 0.2839, 0.2535], ["H", "2i", 0.1456, 0.4682, 0.172], ["H", "2i", 0.2148, 0.6299, 0.3436], ["H", "2i", 0.2945, 0.7555, 0.4755], ["H", "2i", 0.3543, 0.2227, 0.177], ["H", "2i", 0.3801, 0.896, 0.6596], ["U", "1a", 0, 0, 0], ["C", "2i", 0.265, 0.4261, 0.2539], ["C", "2i", 0.3063, 0.5131, 0.3515], ["C", "2i", 0.418, 0.6981, 0.5513], ["C", "2i", 0.4711, 0.4531, 0.4499], ["C", "2i", 0.4647, 0.7805, 0.6512], ["O", "2i", 0.3265, 0.9437, 0.9228], ["Cl", "2i", 0.0221, 0.926, 0.3171], ["Cl", "2i", 0.1528, 0.3086, 0.9464]], "relaxed_in": "r²SCAN+rVV10", "starting_structure": "a measured one from the Crystallography Open Database"}, "ground_state": {"method": "r²SCAN+rVV10", "program": "dft", "energy_above_hull_meV_per_atom": 181, "magnetic_order": "none"}, "notes_on_the_results": {"notes": ["Without the coupling, neither edge is a threefold level that lies clear of the other bands, so no split-off energy is given."]}, "run_times": {"this_property": ["r²SCAN single point, 2 runs (29 atoms): 8 s (36 k-points) and 16 s (112 k-points) on 16 vCPUs (AMD EPYC).", "r²SCAN single point with band energies, 3 runs (29 atoms, 36 k-points): from 8 s (bands at 29 k-points) to 14 s (bands at 114 k-points) on 16 vCPUs (AMD EPYC), summing to 32 s.", "r²SCAN+SOC single point with band energies (29 atoms, 36 k-points, with a search for the band edges over many further k-points): 25 s on 16 vCPUs (AMD EPYC).", "Together these used 22 vCPU-minutes."]}}